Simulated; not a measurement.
{"formula": "NH4FeBr3", "space_group": "P1", "property": "surface energy and band edges", "of": {"face": "(1 0 -1)", "terminations": ["HBr, with NH2 at 1.00 Å beneath it as cut", "FeBr2, with Br at 0.72 Å beneath it as cut"]}, "method": {"name": "r²SCAN+U+rVV10 (U = 2.5 eV on Fe) on a slab", "program": "dft"}, "notes": ["The slab's two sides differ, so its energy and stress are their means, and any pair of numbers is in the order of the terminations.", "With a U, the d or f electrons at a face may have several states, and no other was sought.", "The slab is bare and stoichiometric. A learned potential (PET-OMat) chose its cut.", "The remaining notes are on the crystal's structure and ground state.", "In our tests on five chlorides and bromides, the gap in r²SCAN with a U was up to 1.5 eV too narrow.", "r²SCAN+U+rVV10 can choose the wrong magnetic order, or give one to a crystal that really has none.", "With a U, an order of the d orbitals can distort a crystal far more than it really does."], "caution": "Some of these results are doubtful; see the notes after them.", "structure": {"cell": {"a": 6.373, "b": 7.269, "c": 7.359, "alpha": 60.9, "beta": 85.46, "gamma": 83.7}, "sites": [["N", "1a", 0, 0, 0], ["N", "1a", 0.4675, 0.6527, 0.7014], ["H", "1a", 0.0056, 0.1304, 0.8542], ["H", "1a", 0.1313, 0.9839, 0.0795], ["H", "1a", 0.3206, 0.6157, 0.7711], ["H", "1a", 0.4704, 0.6623, 0.5568], ["H", "1a", 0.4975, 0.796, 0.6871], ["H", "1a", 0.5767, 0.5361, 0.7935], ["H", "1a", 0.868, 0.0213, 0.0796], ["H", "1a", 0.9936, 0.8648, 0.9881], ["Fe", "1a", 0.2465, 0.326, 0.3556], ["Fe", "1a", 0.7477, 0.3227, 0.3572], ["Br", "1a", 0.0045, 0.5195, 0.0212], ["Br", "1a", 0.0393, 0.0006, 0.4798], ["Br", "1a", 0.4572, 0.6535, 0.226], ["Br", "1a", 0.4917, 0.1315, 0.684], ["Br", "1a", 0.5459, 0.185, 0.1629], ["Br", "1a", 0.9493, 0.4705, 0.5417]], "relaxed_in": "r²SCAN+U+rVV10 (U = 2.5 eV on Fe)", "starting_structure": "a calculated one from the Materials Project", "slab": {"atoms": 180, "thickness_A": 22.2, "surface_cell": {"a": 7.27, "b": 18.37, "gamma": 86.0}}}, "values": {"mean_surface_energy_J_per_m2": null, "ionisation_energy_eV": null, "electron_affinity_eV": null}, "ground_state": {"method": "r²SCAN+U+rVV10", "program": "dft", "energy_above_hull_meV_per_atom": 5, "magnetic_order": "antiferromagnetic"}, "notes_on_the_results": {"notes": ["Those differ slightly, which adds to the error of any difference between the runs, and can by itself fail a check.", "As cut, the slab has an electric field inside, from a polar cut or from charge that passes between its sides, and it wasn't relaxed. Another termination of this face needn't have one. Such a field tilts a slab's levels, and makes its energy depend on its thickness. So its figures are unreliable, and none is given as a value.", "The cut breaks 4.5 Fe–Br (2.65 to 2.70 Å) bonds per nm², besides 1.5 H–Br (2.45 Å) contacts and 1.5 H···Br (2.53 Å) hydrogen bonds, for the two new faces together.", "The remaining notes are on the crystal's structure and ground state.", "The crystal's relaxation began in space group P6_3 with 18 atoms in the primitive cell, and didn't keep that symmetry."], "on_the_method": {"known_error": "None applies, since it gives no value."}}, "run_times": {"this_property": ["The learned potential PET-OMat, first guess at the structure, which DFT may not use (36 atoms): 14 s on 4 vCPUs (Intel Xeon).", "The learned potential PET-OMat, screening and relaxations of candidate slabs, 9 runs: from 10 s (at most 96 atoms) to 29 min (at most 200 atoms, 8 faces) on 16 vCPUs (AMD EPYC), summing to 80 min.", "r²SCAN+U+rVV10 single point, with its SCF unconverged, 3 runs (180 atoms, spin-polarised, cell with vacuum): from 45 min (6 k-points) to 2.6 h (24 k-points) on 32 vCPUs (Intel Xeon), summing to 4.6 h.", "r²SCAN+U+rVV10 single point, 2 runs (180 atoms, 6 k-points, spin-polarised, cell with vacuum): 2.4 to 2.9 h each on 32 vCPUs.", "r²SCAN+U+rVV10 single point, 14 runs (spin-polarised): from 25 s (36 atoms, 24 k-points) to 38 min (180 atoms, 6 k-points, cell with vacuum) on 16 vCPUs, summing to 2.5 h.", "r²SCAN+U+rVV10 single point (180 atoms, 24 k-points, spin-polarised, cell with vacuum): 49 min on 32 vCPUs (Intel Xeon).", "r²SCAN+U+rVV10 single point, out of memory, 2 runs (180 atoms, 24 k-points, spin-polarised, cell with vacuum): 20 to 22 s each on 32 vCPUs.", "r²SCAN+U+rVV10 single point with band energies, 2 runs (36 atoms, bands at 1 k-point, spin-polarised): 25 s (12 k-points) and 34 s (18 k-points) on 16 vCPUs (Intel Xeon).", "HSE06 single point with band energies (36 atoms, 12 k-points, bands at 1 k-point, spin-polarised): 1.9 min on 16 vCPUs (Intel Xeon).", "Together these used 403 vCPU-hours.", "These runs were for 10 cuts of its faces together."]}}